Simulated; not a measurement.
{"material": "amorphous Ge₄₆As₁₈Se₃₆", "family": "selector and phase-change alloys", "design": {"base": "Ge", "second": "Se", "second_percent": 36, "third": "As", "third_percent": 18, "fourth": null, "fourth_percent": 0}, "nominal_atomic_percent": {"As": 18.0, "Ge": 46.0, "Se": 36.0}, "method": "One cell of this glass, which learned potentials quenched from the melt and DFT then relaxed. One cell's values scatter about the glass's. The melts were cooled under a load, which was chosen to bring six trial glasses near their measured densities. So fast a quench leaves more disorder than a real glass has, and the composition may really crystallise or unmix. The cells were relaxed in r²SCAN+rVV10 at one k-point, without spin, first by VASP and then more tightly by our DFT code, which moved this cell's atoms by up to 0.62 Å. The density, the neighbours, the spectrum and HSE06's levels are our DFT code's, of the cells as it left them. The moduli, the formation energy and any dielectric constant are VASP's, of the cells as VASP had left them. A cell counts as relaxed if no force is over 0.15 eV/Å. A learned potential proposes how the ions follow a strain or a field, and directions in which it slides are pinned. That can leave one cell's modulus a fifth too high. The moduli are Voigt's averages, an upper bound. Neighbours are counted within 0.4 Å of the sum of their covalent radii but not across four-membered rings, and their means are over the atoms. The mean bond length averages each kind of bond's median. The formation energy is from the elements' crystals and molecules, whose runs had their own cutoff and k-meshes, with no correction. The electrons' responses are plain r²SCAN's. The spectrum is our DFT code's, of independent electrons on a 2×2×2 mesh, with the empty bands raised by HSE06's shift. Tauc's line is fitted where α is 100,000 to 400,000 per cm. The index is at 1550 nm, from that spectrum alone. The index leaves out the defects' absorption, below the Tauc gap or under 0.25 eV in r²SCAN. From that cut up to the foot of the range of Tauc's fit, or to 0.2 eV above the cut if that is higher, ε₂ is capped by a curve of Tauc's form, (1 − cut/E)², which is scaled to meet the spectrum there, so that ε₂ falls to zero with no step. That shape is a choice. The cut, and the share of ε₂ that the cap keeps, are the whole glass's. A nearly gapless cell's index can be a fifth from the others'. In plain r²SCAN this cell's gap is 0.54 eV at Γ, but 0.36 eV on the spectrum's mesh, so a gap at Γ overstates its band gap.", "check_against_measurements": {"summary": "Against measurements on chalcogenide films and glasses, this method's mean error, and its root-mean-square error in a change, were: density 3% low and 4% (32 cases, and 1 with no value); Young's modulus 14% low and 20% (32 cases); index 7% high and 11% (18 cases); dielectric constant κ 4% high and 24% (8 cases, and 2 with no value); Tauc gap 22% low and 29% (27 cases). Over amorphous materials of all sorts, they were 1% high and 2% for 50 bond lengths, and 1% high and 13% for 53 coordination numbers. Between like materials the Tauc gap did no better than predicting no change. There were too few cases to judge dielectric constant κ. No formation energy or thermal conductivity was compared. The check didn't have the cap on the spectrum, or our DFT code's relaxation, spectra and levels, so the errors with those are untested.", "properties": {"density": {"bar": "met", "least_change_taken_as_resolved": "10%"}, "Young's modulus": {"bar": "missed, with an error in a change of 20%, against a bar of 13% and 44% for predicting no change", "least_change_taken_as_resolved": "22%"}, "refractive index": {"bar": "missed, with an error in a change of 11%, against a bar of 3.5% and 22% for predicting no change", "least_change_taken_as_resolved": "13%"}, "mean bond length": {"bar": "missed, with an error in a change of 2.7% among films, against a bar of 2% and 22% for predicting no change", "least_change_taken_as_resolved": "4%"}, "mean coordination number": {"bar": "missed, with an error in a change of 13% (15% among films), against a bar of 10% and 69% for predicting no change", "least_change_taken_as_resolved": "17%"}}, "failed": {"Tauc gap, between like materials": "an error in a change of 29%, against a bar of 9% and 24% for predicting no change"}}, "atoms_in_the_cell": {"As": 18, "Ge": 46, "Se": 36}, "density_g_per_cm3": 4.665, "youngs_modulus_gpa": null, "mean_coordination": 3.1, "mean_bond_length_angstrom": 2.443, "formation_energy_ev_per_atom": -0.045, "static_dielectric_constant": 17.349, "refractive_index": 3.533, "tauc_gap_ev": 0.919, "bulk_modulus_gpa": null, "shear_modulus_gpa": null, "electronic_dielectric_constant": 11.335, "hse06_gap_between_levels_at_gamma_ev": 0.87, "failures": [], "structure_from_the_learned_potential": {"cubic_cell_side_angstrom": 13.796, "positions_angstrom": {"As": [[9.534, 4.161, 8.254], [7.405, 4.711, 9.305], [1.14, 8.199, 1.993], [12.562, 6.491, 6.821], [1.993, 6.1, 1.09], [12.861, 3.08, 0.5], [1.315, 9.166, 8.496], [0.913, 6.784, 7.999], [4.239, 4.879, 11.764], [7.641, 9.603, 2.464], [5.641, 4.123, 5.961], [11.7, 8.755, 6.598], [6.213, 10.097, 6.428], [0.377, 5.701, 11.421], [9.694, 12.889, 13.466], [5.828, 4.427, 13.515], [11.293, 3.425, 2.382], [1.795, 9.711, 6.127]], "Ge": [[12.479, 13.686, 9.279], [8.691, 13.151, 11.295], [2.578, 2.884, 6.55], [10.697, 10.777, 12.94], [6.094, 1.914, 13.601], [9.517, 8.707, 7.711], [1.038, 2.491, 2.038], [6.451, 2.358, 9.468], [2.516, 6.442, 12.487], [6.048, 10.659, 4.02], [8.458, 8.859, 11.136], [7.529, 7.997, 6.327], [6.296, 6.034, 7.396], [2.74, 0.325, 8.996], [12.832, 10.01, 8.394], [5.199, 12.668, 11.135], [10.496, 1.775, 5.858], [11.914, 0.445, 13.096], [5.161, 9.013, 12.529], [4.041, 2.25, 9.601], [3.008, 2.784, 11.787], [0.376, 9.676, 0.146], [7.227, 5.429, 2.718], [12.111, 10.392, 10.842], [3.161, 9.587, 1.662], [7.894, 7.556, 3.886], [9.296, 1.718, 8.014], [11.608, 9.491, 3.966], [7.577, 3.755, 4.471], [6.746, 0.861, 11.433], [10.256, 0.632, 9.945], [1.648, 12.252, 6.226], [0.88, 7.059, 5.474], [4.132, 8.8, 6.326], [8.782, 12.626, 5.323], [4.257, 5.348, 4.35], [7.298, 1.546, 3.285], [13.655, 5.351, 0.029], [0.497, 1.531, 9.248], [13.29, 12.218, 7.497], [8.029, 11.091, 10.125], [12.924, 2.006, 5.492], [4.912, 4.517, 2.066], [0.23, 13.688, 4.626], [4.474, 0.516, 1.109], [10.667, 5.769, 1.918]], "Se": [[9.963, 7.587, 9.78], [10.343, 7.162, 3.922], [5.068, 8.23, 0.988], [8.133, 1.809, 1.05], [9.464, 11.058, 8.224], [2.192, 11.217, 0.211], [3.04, 8.604, 11.583], [7.085, 1.078, 7.534], [11.974, 6.98, 0.403], [0.673, 3.13, 11.223], [6.54, 13.054, 4.302], [4.452, 7.687, 4.182], [2.816, 12.669, 10.877], [0.058, 3.121, 7.433], [5.801, 11.274, 13.021], [13.261, 12.564, 11.246], [6.535, 7.529, 11.29], [2.489, 1.445, 13.724], [12.273, 10.85, 0.946], [9.494, 10.846, 3.552], [2.05, 4.748, 4.949], [3.663, 13.193, 7.013], [4.764, 2.213, 2.961], [13.638, 8.783, 11.778], [9.658, 4.155, 5.71], [13.011, 3.886, 4.006], [12.126, 12.343, 5.408], [0.065, 0.187, 2.299], [3.207, 4.169, 8.532], [9.321, 8.89, 13.319], [3.774, 11.079, 3.416], [8.596, 5.636, 0.802], [10.946, 2.181, 11.556], [5.831, 11.28, 9.313], [4.323, 7.232, 8.115], [9.801, 0.668, 3.892]]}}, "structure_relaxed_by_dft": {"cubic_cell_side_angstrom": 13.892, "positions_angstrom": {"As": [[9.455, 3.973, 8.275], [7.341, 4.591, 9.373], [1.294, 8.438, 2.084], [12.68, 6.437, 6.812], [2.17, 6.349, 1.198], [12.932, 3.367, 0.389], [1.312, 8.903, 8.642], [0.583, 6.512, 8.596], [4.219, 5.067, 11.774], [7.775, 9.644, 2.738], [5.649, 3.994, 5.806], [11.798, 8.725, 6.766], [6.182, 9.786, 6.699], [0.42, 6.147, 11.774], [9.867, 13.169, 13.414], [5.836, 4.539, 13.512], [11.347, 3.539, 2.248], [1.834, 9.174, 6.169]], "Ge": [[12.526, 13.727, 8.994], [8.752, 13.286, 11.275], [2.248, 2.655, 6.275], [10.879, 11.025, 13.0], [6.105, 2.019, 13.556], [9.563, 8.63, 7.821], [0.984, 2.722, 1.998], [6.257, 2.311, 9.472], [2.664, 6.709, 12.689], [6.206, 10.603, 4.382], [8.584, 9.007, 11.277], [7.583, 7.776, 6.469], [6.318, 5.769, 7.405], [2.516, 0.114, 9.049], [13.038, 10.041, 8.474], [5.219, 12.745, 11.215], [10.386, 1.836, 5.771], [12.009, 0.63, 12.857], [5.335, 9.212, 12.743], [3.816, 2.102, 9.627], [2.825, 3.083, 11.736], [0.5, 10.003, 0.262], [7.329, 5.432, 2.785], [12.297, 10.62, 10.934], [3.338, 9.792, 1.817], [7.966, 7.512, 4.009], [9.135, 1.548, 7.882], [11.779, 9.44, 4.16], [7.604, 3.58, 4.331], [6.753, 0.859, 11.417], [10.295, 0.516, 9.743], [1.723, 12.218, 5.969], [1.159, 6.769, 6.248], [4.172, 8.442, 6.504], [9.1, 12.739, 5.458], [4.285, 5.317, 4.245], [7.311, 1.339, 3.076], [13.828, 5.642, 0.23], [0.36, 1.562, 9.404], [13.48, 12.182, 7.34], [8.095, 11.174, 10.156], [12.816, 1.984, 5.47], [5.008, 4.5, 2.002], [0.281, 0.028, 4.648], [4.346, 0.674, 0.874], [10.724, 5.911, 1.977]], "Se": [[10.023, 7.628, 9.936], [10.393, 7.107, 4.091], [5.246, 8.434, 1.102], [8.168, 2.04, 0.841], [9.457, 11.005, 8.184], [2.334, 11.519, 0.515], [3.199, 8.895, 11.82], [6.848, 1.073, 7.512], [12.224, 7.301, 0.827], [0.632, 3.812, 11.133], [6.748, 12.857, 4.727], [4.495, 7.652, 4.236], [2.853, 12.69, 11.068], [13.869, 3.047, 7.369], [5.989, 11.469, 13.142], [13.317, 12.84, 11.127], [6.682, 7.668, 11.539], [2.313, 1.7, 13.657], [12.44, 11.187, 0.925], [9.673, 10.788, 3.836], [1.97, 4.882, 4.873], [3.642, 13.12, 7.118], [4.598, 2.234, 2.782], [0.069, 9.222, 11.938], [9.549, 4.183, 5.757], [12.924, 3.932, 4.034], [12.329, 12.273, 5.214], [0.185, 0.373, 2.302], [3.224, 3.852, 8.166], [9.498, 9.154, 13.44], [3.997, 11.159, 3.644], [8.662, 5.868, 0.842], [11.045, 2.226, 11.196], [5.862, 11.343, 9.404], [4.416, 6.927, 8.311], [9.854, 0.707, 3.765]]}}, "structure_as_vasp_had_left_it": {"cubic_cell_side_angstrom": 13.883, "positions_angstrom": {"As": [[9.446, 3.986, 8.254], [7.316, 4.611, 9.342], [1.266, 8.408, 2.084], [12.643, 6.398, 7.04], [2.147, 6.325, 1.172], [12.936, 3.32, 0.377], [1.338, 9.124, 8.572], [0.883, 6.705, 8.259], [4.222, 5.086, 11.754], [7.753, 9.619, 2.704], [5.652, 4.003, 5.798], [11.752, 8.662, 6.794], [6.15, 9.825, 6.676], [0.402, 6.158, 11.686], [9.842, 13.168, 13.46], [5.837, 4.556, 13.504], [11.346, 3.476, 2.234], [1.784, 9.572, 6.133]], "Ge": [[12.486, 13.785, 9.033], [8.737, 13.271, 11.314], [2.327, 2.597, 6.299], [10.85, 11.019, 13.033], [6.104, 2.037, 13.543], [9.512, 8.632, 7.833], [1.028, 2.751, 2.01], [6.28, 2.31, 9.455], [2.636, 6.715, 12.65], [6.189, 10.601, 4.353], [8.577, 8.983, 11.295], [7.527, 7.8, 6.465], [6.24, 5.816, 7.39], [2.561, 0.115, 9.085], [12.95, 10.01, 8.5], [5.214, 12.738, 11.243], [10.428, 1.766, 5.772], [11.989, 0.646, 12.884], [5.315, 9.204, 12.734], [3.845, 2.118, 9.632], [2.839, 3.096, 11.725], [0.484, 9.978, 0.263], [7.334, 5.41, 2.786], [12.252, 10.612, 10.953], [3.316, 9.761, 1.817], [7.928, 7.504, 4.009], [9.127, 1.555, 7.883], [11.752, 9.292, 4.165], [7.633, 3.571, 4.345], [6.752, 0.867, 11.415], [10.251, 0.548, 9.78], [1.686, 12.231, 6.271], [0.864, 6.939, 5.723], [4.077, 8.571, 6.453], [9.098, 12.681, 5.408], [4.232, 5.296, 4.248], [7.327, 1.345, 3.052], [13.81, 5.622, 0.165], [0.399, 1.566, 9.407], [13.318, 12.165, 7.403], [8.086, 11.157, 10.196], [12.887, 1.904, 5.501], [5.024, 4.511, 2.014], [0.351, 13.802, 4.656], [4.362, 0.67, 0.87], [10.73, 5.863, 1.997]], "Se": [[9.997, 7.603, 9.937], [10.358, 7.041, 4.13], [5.225, 8.408, 1.099], [8.185, 2.054, 0.813], [9.439, 11.01, 8.217], [2.326, 11.486, 0.498], [3.183, 8.903, 11.785], [6.846, 1.053, 7.49], [12.215, 7.27, 0.845], [0.651, 3.815, 11.081], [6.764, 12.86, 4.63], [4.408, 7.65, 4.231], [2.846, 12.7, 11.115], [0.033, 3.03, 7.369], [5.98, 11.456, 13.169], [13.288, 12.831, 11.134], [6.665, 7.654, 11.534], [2.334, 1.708, 13.636], [12.434, 11.184, 0.948], [9.689, 10.734, 3.774], [1.997, 4.724, 4.903], [3.734, 12.956, 7.235], [4.632, 2.227, 2.788], [0.045, 9.208, 11.929], [9.616, 4.139, 5.733], [12.986, 3.814, 3.994], [12.38, 12.193, 5.184], [0.416, 0.313, 2.331], [3.258, 3.87, 8.171], [9.489, 9.127, 13.464], [3.977, 11.171, 3.614], [8.674, 5.85, 0.848], [11.006, 2.252, 11.243], [5.847, 11.305, 9.445], [4.34, 7.033, 8.271], [9.89, 0.671, 3.746]]}}, "notes_on_the_results": {"why_null": "Values of youngs_modulus_gpa, bulk_modulus_gpa and shear_modulus_gpa that aren't known to be sound are left out."}, "run_times": ["melt and quench on a learned NEP in LAMMPS, and an anneal on PET-MAD-S 1.6, 6 runs (100 atoms): 940 to 1,323 s each on 4 vCPUs (AMD EPYC, Intel Xeon).", "r²SCAN+rVV10 relaxation in our DFT code, 6 runs (100 atoms): 59 to 271 s each on 8 vCPUs (AMD EPYC).", "r²SCAN optical spectrum and HSE06 levels in our DFT code, 6 runs (100 atoms): 115 to 226 s each on 16 vCPUs (AMD EPYC, Intel Xeon)."]}